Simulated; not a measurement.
{"formula": "MgNi2O4", "space_group": "Pbcm", "property": "relaxed structure and formation energy", "method": {"name": "r²SCAN+U (U = 2.4 eV on Ni)", "program": "dft", "known_error": "On oxides and halides with a U in our tests, it missed measured formation enthalpies by 0.03 eV per atom and volumes by 1% on average. Its competing phases and elements may have used any of our builds. Put on one zero, their energies agreed within 0.13 meV per atom in nine of ten, but about one magnetic run in fifty ended in another state."}, "notes": ["A learned potential took the relaxation's first steps, and DFT finished it. No distortion of lower symmetry was looked for, except any that an order of spins or orbitals brings, so the crystal may be unstable against one.", "The hull is built from a list of measured and predicted phases of these elements, in the same method. Most of those were relaxed by a learned potential and then loosely by DFT, which in a few left the potential's cell as it was.", "The energies of the metals with a U, and of O₂, F₂ and Cl₂, each have a shift that is fitted to measured formation enthalpies.", "A label such as O1 counts that element's sites, in the structure's order.", "The formation energy is relative to hcp Mg, Ni's fitted energy and O₂'s fitted energy.", "r²SCAN+U can choose the wrong magnetic order, or give one to a crystal that really has none."], "caution": "Some of these results are doubtful; see the notes after them.", "values": {"formation_energy_eV_per_atom": -1.526, "energy_above_hull_meV_per_atom": 73, "band_gap_eV": 0.0, "states_at_fermi_level_per_eV_per_atom": 0.014, "unenhanced_sommerfeld_coefficient_mJ_per_K2_per_mol_of_atoms": 0.03, "density_g_per_cm3": 5.44, "volume_Å3_per_atom": 8.97, "magnetic_order": "ferromagnetic", "kind_of_order_is_decided_in_this_method": false, "net_moment_μB_per_formula_unit": 2.0, "dimensions_of_bonding": 3, "is_polar": false, "nearest_neighbours_Å": {"Ni–O": 1.87, "Mg–O": 2.02}, "neighbours": {"Mg": "8 O (6 at 2.02 to 2.23 and 2 at 2.52 Å)", "Ni": "6 O at 1.87 to 2.18 Å [NiO₆ octahedron, uneven bonds, angles 83 to 98°]", "O1": "4 Ni (2 at 1.91 and 2 at 2.18 Å, the nearest two 98° apart) and 2 Mg at 2.52 Å", "O2": "2 Ni at 1.87 Å and 2 Mg at 2.02 Å", "O3": "3 Ni (1 at 1.88, 1 at 1.91 and 1 at 2.09 Å) and 2 Mg at 2.21 and 2.23 Å"}, "shortest_distances_of_other_pairs_Å": {"Ni–Ni": 2.83, "Mg–Mg": 2.89, "Mg–Ni": 2.95}, "lowest_mixture_of_other_formulas": [{"formula": "Mg4Ni3O8", "space_group": "I4/mmm", "share_of_atoms": 0.536, "formation_energy_eV_per_atom": -2.152, "structure_is_from": "our own calculations"}, {"formula": "Ni7O8", "space_group": "Fm-3m", "share_of_atoms": 0.383, "formation_energy_eV_per_atom": -1.166, "structure_is_from": "our own calculations"}, {"formula": "O2", "share_of_atoms": 0.082}], "energy_above_that_mixture_meV_per_atom": 73}, "structure": {"cell": {"a": 2.89, "b": 9.405, "c": 9.24}, "sites": [["Mg", "4d", 0.2175, 0.1451, 0.25], ["Ni", "8e", 0.2687, 0.6136, 0.5701], ["O", "4c", 0.1641, 0.25, 0], ["O", "4d", 0.2826, 0.795, 0.25], ["O", "8e", 0.2756, 0.527, 0.1132]], "relaxed_in": "r²SCAN+U (U = 2.4 eV on Ni)", "before_relaxation": {"source": "a calculated one from the Materials Project", "space_group": "Pbcm", "cell": {"a": 2.928, "b": 9.529, "c": 9.289}, "sites": [["Mg", "4d", 0.1959, 0.1471, 0.25], ["Ni", "8e", 0.2756, 0.6134, 0.5702], ["O", "4c", 0.1512, 0.25, 0], ["O", "4d", 0.3035, 0.7951, 0.25], ["O", "8e", 0.2766, 0.5274, 0.1133]]}}, "notes_on_the_results": {"notes": ["The states at the Fermi level are averaged over about 0.1 eV. The mesh of k-points doesn't resolve so few, so they and the Sommerfeld coefficient are only rough.", "Through its 8 O, Mg shares faces with 2 Mg, edges with 10 Ni, and corners with 2 Mg and 4 Ni. Through its 6 O, Ni shares edges with 5 Mg and 5 Ni, and corners with 2 Mg and 3 Ni (Ni–O–Ni 125 to 172°).", "Another structure of this formula, one from our own calculations in space group Imma, lies 70 meV per atom below the crystal. That structure has a formation energy of −1.596 eV per atom and 10.0 Å³ per atom, and is listed with 14 atoms in its primitive cell. On its own mesh of k-points, that structure's gap is 1.2 eV in r²SCAN+U (a full calculation may find another magnetic order, and a gap that differs by about 1 eV).", "The magnetic order is undecided, since the lowest states are too close to rank with confidence.", "Occupations of the d shells' natural orbitals, out of 1 for each spin, with U = 2.4 eV on Ni: Ni, majority 1.00, 0.99 × 2, 0.97, 0.65 and minority 1.00 × 3, 0.35, 0.20.", "The electrons with a U may settle in several states, and this is the lowest that a search found in this cell.", "Any gap is under 0.05 eV, as the valence and conduction bands touch or nearly do. They are at most 0.04 eV apart.", "The crystal comes out as a metal with its U, which suits insulators: a U favours moments, and an order of charges or orbitals that would open a gap can be missed."]}, "run_times": {"relaxation_and_ground_state": ["The learned potential PET-OMat, first guess at the structure, which DFT may not use (28 atoms): 11 s on 4 vCPUs (AMD EPYC).", "r²SCAN+U single point, 7 runs (28 atoms): from 15 s (108 k-points, light settings) to 28 s (40 k-points, spin-polarised) on 4 vCPUs (AMD EPYC), summing to 2.4 min.", "r²SCAN+U single point, 44 runs (spin-polarised): from 15 s (28 atoms, 108 k-points, light settings) to 44 s (28 atoms, 144 k-points) on 16 vCPUs (AMD EPYC), summing to 21 min.", "r²SCAN+U search for the lowest filling of the orbitals, 3 runs (28 atoms, 12 k-points, spin-polarised, light settings): 28 to 49 s each on 4 vCPUs (AMD EPYC), summing to 2.0 min.", "r²SCAN+U relaxation, 2 runs (28 atoms, 144 k-points, spin-polarised): 37 s (7 steps) and 53 s (5 steps) on 16 vCPUs (AMD EPYC).", "r²SCAN+U single point with band energies, 3 runs (28 atoms, 352 k-points, spin-polarised): from 34 s (bands at 11 k-points) to 65 s (bands at 184 k-points) on 16 vCPUs (AMD EPYC), summing to 2.2 min.", "Together these used 6.9 vCPU-hours."]}}